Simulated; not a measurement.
{"material": "amorphous Al₈₀B₁₃Ca₇ oxide", "family": "silicate glasses and oxynitrides", "design": {"base": "Al", "second": "Ca", "second_percent": 7, "third": "B", "third_percent": 13, "fourth": null, "fourth_percent": 0, "nitrogen": 0}, "nominal_atomic_percent": {"Al": 32.45, "B": 5.27, "Ca": 2.84, "O": 59.43}, "method": "One cell of this glass, which learned potentials quenched from the melt and DFT then relaxed. One cell's values scatter about the glass's. Springs kept the hot anions from pairing. So fast a quench leaves more disorder than a real glass has, and the composition may really crystallise or unmix. VASP then calculated the cells in r²SCAN+rVV10 at one k-point, without spin. A cell counts as relaxed if no force is over 0.15 eV/Å. A learned potential proposes how the ions follow a strain or a field, and directions in which it slides are pinned. That can leave one cell's modulus a fifth too high. The moduli are Voigt's averages, an upper bound. Neighbours are counted within 1.32 times the cation's usual distance to its three nearest anions, and their means are over the cations. The mean bond length averages each kind of bond's median. The formation energy is from the elements' crystals and molecules, whose runs had their own cutoff and k-meshes, with no correction. The electrons' responses are plain r²SCAN's. The spectrum is of independent electrons on a finer mesh, with the empty bands raised by HSE06's shift. Tauc's line is fitted where α is 30,000 to 200,000 per cm, and no gap is given where it ends well below the cells' lowest transitions. The index is at 633 nm, from ε∞ in a finite field, with that spectrum's dispersion.", "check_against_measurements": {"summary": "Against measurements on dense films and bulk glasses of oxides and oxynitrides, this method's mean error, and its root-mean-square error in a change, were: density 1% low and 5% (45 cases); Young's modulus 18% low and 21% (29 cases); index 1% high and 3% (34 cases); dielectric constant κ 3% low and 37% (76 cases); Tauc gap 13% low and 23% (31 cases, and 1 with no value). Over amorphous materials of all sorts, they were 1% high and 2% for 50 bond lengths, and 1% high and 13% for 53 coordination numbers. No formation energy or thermal conductivity was compared.", "properties": {"density": {"bar": "met", "least_change_taken_as_resolved": "12%"}, "Young's modulus": {"bar": "missed, with an error in a change of 21% (23% among films), against a bar of 11% and 64% for predicting no change", "least_change_taken_as_resolved": "26%"}, "refractive index": {"bar": "missed, with an error in a change of 4.1% among films, against a bar of 3.5% and 19% for predicting no change", "least_change_taken_as_resolved": "7%"}, "dielectric constant κ": {"bar": "missed, with an error in a change of 37% (45% among films), against a bar of 15% and 90% for predicting no change", "least_change_taken_as_resolved": "57%"}, "Tauc gap": {"bar": "missed, with an error in a change of 23%, against a bar of 9% and 39% for predicting no change", "least_change_taken_as_resolved": "26%"}, "mean bond length": {"bar": "missed, with an error in a change of 2.7% among films, against a bar of 2% and 22% for predicting no change", "least_change_taken_as_resolved": "4%"}, "mean coordination number": {"bar": "missed, with an error in a change of 13% (15% among films), against a bar of 10% and 69% for predicting no change", "least_change_taken_as_resolved": "17%"}}}, "atoms_in_the_cell": {"Al": 32, "B": 6, "Ca": 2, "O": 59}, "density_g_per_cm3": 3.089, "youngs_modulus_gpa": 143.094, "mean_coordination": 4.45, "mean_bond_length_angstrom": 1.799, "formation_energy_ev_per_atom": -3.136, "bulk_modulus_gpa": 96.466, "shear_modulus_gpa": 57.111, "failures": [], "structure_from_the_learned_potential": {"cubic_cell_side_angstrom": 10.185, "positions_angstrom": {"Al": [[4.571, 4.263, 1.458], [7.235, 8.064, 5.085], [9.512, 9.124, 6.421], [5.272, 5.545, 4.232], [0.187, 6.804, 5.077], [6.551, 9.124, 2.279], [4.387, 3.316, 8.869], [1.293, 2.563, 7.721], [5.515, 7.853, 9.859], [9.879, 1.088, 1.835], [2.019, 2.793, 2.21], [8.315, 2.474, 3.655], [5.104, 6.579, 6.757], [3.791, 7.208, 1.795], [5.874, 0.841, 8.414], [4.379, 8.586, 4.249], [7.76, 7.515, 8.104], [8.183, 5.618, 3.434], [3.414, 6.235, 9.053], [8.527, 0.42, 9.056], [5.94, 1.694, 0.75], [1.991, 8.804, 6.113], [0.871, 1.283, 4.754], [1.303, 4.016, 5.029], [0.822, 5.379, 2.182], [8.405, 6.782, 0.81], [9.496, 4.891, 7.368], [1.576, 8.266, 2.892], [7.812, 3.945, 0.909], [6.836, 3.822, 5.491], [0.397, 7.703, 8.812], [0.844, 4.872, 9.861]], "B": [[3.978, 9.97, 6.612], [3.16, 4.531, 6.73], [0.985, 0.445, 8.728], [7.225, 3.78, 8.223], [7.552, 0.895, 6.042], [9.433, 8.926, 1.236]], "Ca": [[4.516, 1.837, 3.893], [3.311, 9.901, 9.717]], "O": [[7.956, 4.015, 7.016], [7.908, 4.068, 9.342], [3.573, 9.794, 5.252], [8.754, 9.022, 8.108], [1.766, 4.281, 1.017], [0.747, 10.093, 5.825], [5.52, 9.458, 9.18], [5.064, 6.776, 8.498], [7.134, 1.266, 9.718], [2.224, 1.722, 3.797], [9.763, 7.856, 0.308], [5.721, 3.78, 4.034], [3.38, 5.756, 7.252], [3.277, 9.064, 7.367], [1.574, 6.327, 9.159], [6.642, 7.654, 6.723], [9.089, 0.017, 0.609], [9.651, 1.334, 3.672], [8.177, 8.372, 1.928], [0.42, 3.942, 8.408], [4.476, 5.692, 2.533], [7.57, 5.494, 1.792], [5.509, 7.972, 1.494], [1.95, 6.758, 2.084], [2.102, 1.204, 8.463], [2.97, 4.324, 5.413], [7.258, 1.948, 5.147], [8.524, 2.593, 1.878], [7.393, 1.031, 7.382], [0.302, 9.278, 2.223], [8.091, 9.924, 5.564], [4.826, 0.749, 6.937], [8.296, 4.096, 4.335], [8.953, 7.736, 5.404], [1.072, 4.009, 3.324], [10.024, 1.16, 8.412], [5.951, 3.33, 8.055], [6.005, 0.619, 2.106], [3.627, 7.569, 0.068], [3.776, 2.843, 2.038], [0.307, 5.24, 5.902], [6.088, 9.002, 4.03], [1.553, 7.845, 4.624], [6.901, 6.518, 4.165], [0.805, 2.6, 5.995], [7.222, 7.243, 9.741], [9.852, 6.238, 3.404], [6.104, 3.422, 1.062], [4.455, 7.052, 5.073], [1.156, 1.666, 1.209], [4.07, 4.707, 9.923], [3.352, 8.669, 2.819], [5.732, 5.11, 6.033], [1.126, 9.364, 9.151], [9.709, 5.333, 0.779], [9.175, 6.427, 8.145], [3.033, 3.446, 7.643], [4.636, 1.721, 9.623], [0.716, 7.925, 6.995]]}}, "structure_relaxed_by_dft": {"cubic_cell_side_angstrom": 10.163, "positions_angstrom": {"Al": [[4.578, 4.257, 1.463], [7.223, 8.057, 5.072], [9.496, 9.094, 6.405], [5.251, 5.542, 4.227], [0.2, 6.786, 5.079], [6.544, 9.11, 2.277], [4.359, 3.305, 8.849], [1.268, 2.533, 7.705], [5.502, 7.847, 9.837], [9.862, 1.075, 1.821], [2.023, 2.779, 2.194], [8.287, 2.459, 3.633], [5.089, 6.573, 6.747], [3.778, 7.196, 1.787], [5.859, 0.863, 8.401], [4.365, 8.579, 4.237], [7.74, 7.502, 8.086], [8.166, 5.612, 3.432], [3.409, 6.221, 9.037], [8.502, 0.435, 9.017], [5.938, 1.708, 0.761], [1.999, 8.779, 6.102], [0.865, 1.264, 4.736], [1.288, 3.998, 5.013], [0.82, 5.362, 2.175], [8.379, 6.769, 0.814], [9.465, 4.876, 7.356], [1.571, 8.249, 2.881], [7.824, 3.951, 0.9], [6.81, 3.809, 5.477], [0.402, 7.674, 8.791], [0.842, 4.849, 9.835]], "B": [[3.974, 9.959, 6.615], [3.149, 4.525, 6.711], [0.999, 0.434, 8.719], [7.199, 3.765, 8.199], [7.535, 0.886, 6.023], [9.413, 8.904, 1.223]], "Ca": [[4.499, 1.834, 3.9], [3.301, 9.897, 9.763]], "O": [[7.932, 3.998, 6.987], [7.884, 4.072, 9.311], [3.56, 9.778, 5.249], [8.743, 9.004, 8.086], [1.761, 4.257, 1.01], [0.749, 10.066, 5.821], [5.508, 9.456, 9.165], [5.061, 6.762, 8.486], [7.121, 1.287, 9.697], [2.215, 1.703, 3.777], [9.746, 7.826, 0.302], [5.686, 3.775, 4.028], [3.369, 5.753, 7.237], [3.277, 9.045, 7.367], [1.575, 6.304, 9.146], [6.62, 7.652, 6.708], [9.066, 0.017, 0.587], [9.621, 1.314, 3.659], [8.159, 8.354, 1.922], [0.409, 3.924, 8.388], [4.465, 5.688, 2.529], [7.55, 5.49, 1.794], [5.498, 7.96, 1.494], [1.948, 6.742, 2.072], [2.117, 1.197, 8.457], [2.954, 4.319, 5.391], [7.236, 1.938, 5.129], [8.521, 2.583, 1.859], [7.389, 1.024, 7.369], [0.305, 9.265, 2.212], [8.074, 9.892, 5.541], [4.818, 0.775, 6.924], [8.262, 4.082, 4.312], [8.934, 7.703, 5.397], [1.063, 3.987, 3.309], [10.016, 1.162, 8.385], [5.923, 3.306, 8.032], [6.012, 0.628, 2.112], [3.617, 7.564, 0.063], [3.78, 2.836, 2.04], [0.297, 5.218, 5.891], [6.072, 8.992, 4.026], [1.56, 7.826, 4.61], [6.882, 6.512, 4.157], [0.798, 2.58, 5.974], [7.206, 7.237, 9.723], [9.838, 6.224, 3.397], [6.11, 3.433, 1.067], [4.436, 7.046, 5.063], [1.171, 1.639, 1.193], [4.063, 4.697, 9.908], [3.343, 8.663, 2.804], [5.715, 5.103, 6.025], [1.135, 9.329, 9.14], [9.678, 5.302, 0.774], [9.152, 6.414, 8.125], [3.013, 3.437, 7.625], [4.623, 1.727, 9.624], [0.724, 7.892, 6.975]]}}, "run_times": ["melt and quench on the learned potential PET-MAD-S 1.6 (with VASP's single points, to correct its pressure), 6 runs (99 to 101 atoms): 5,786 to 6,573 s each on 4 vCPUs (AMD EPYC).", "r²SCAN+rVV10 relaxation in VASP, 6 runs (99 to 101 atoms): 231 to 392 s each on 16 vCPUs (AMD EPYC, Intel Xeon).", "r²SCAN response to a field in VASP, 4 runs (101 atoms): 1,016 to 1,259 s each on 16 vCPUs (AMD EPYC).", "r²SCAN+rVV10 force constants in VASP, 4 runs (101 atoms): 493 to 811 s each on 16 vCPUs (AMD EPYC, Intel Xeon).", "r²SCAN+rVV10 elastic constants in VASP, 6 runs (99 to 101 atoms): 692 to 1,390 s each on 16 vCPUs (AMD EPYC, Intel Xeon).", "HSE06 levels in VASP, 4 runs (101 atoms): 96 to 185 s each on 16 vCPUs (AMD EPYC, Intel Xeon).", "r²SCAN optical spectrum in VASP, 4 runs (101 atoms): 409 to 572 s each on 16 vCPUs (AMD EPYC)."]}